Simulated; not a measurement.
{"formula": "MnSb2O6", "space_group": "C2/m", "property": "orbital make-up of the electronic states", "method": {"name": "r²SCAN+U (U = 1.7 eV on Mn), with Löwdin's projections of the states", "program": "our DFT code", "known_error": "In our tests on eleven compounds of Cr to Ni, VASP's U, which acts on other orbitals than our DFT code's, gave the d states 1 to 9 points more of the valence edge, in one made the lowest empty state another band's, and moved the d states' centre up by up to 0.4 eV and the anion's p down by up to 0.6 in the five where those were compared, while another choice of orbitals often changes a share by 10 to 60% of itself."}, "notes": ["Our DFT code projects the states on free atoms' orbitals, made orthogonal by Löwdin's method, and our own script averages over energy, so counts and shares are approximate.", "A shell's centre is the mean energy of the middle 80% of its filled states, over all its element's atoms, and its marks are the means around their 10% and 90% points. Its count includes its share of the bonds, so a formally empty shell has one too.", "What a shell has below the lowest energy that is counted, as in the 2s bands of N, O and F, is left out, so its count can be short.", "Energies are from the Fermi level, and states are counted down to −12 eV, or −17 for Sb 5s. A shell may have gaps between its marks, so its centre is a mean and needn't be a level. Weight in a distant band can pull a mark far out, and the centre too.", "The U lowers the filled states of the shell that it acts on and raises the empty ones, so these figures depend on its size.", "Densities of states are of both spins, and are converged to about 5%, except beside narrow peaks and in dips. Those at the Fermi level are averaged over about 0.1 eV, so beside a steep edge they take in its tail.", "The rest of the states lies in shells that aren't named, such as most elements' outer s, or in no orbital, as between the atoms. Most metals' empty p shells aren't projected on, so their neighbours' counts and shares take in part of that weight.", "These states are calculated without spin–orbit coupling, which would split Sb 5p.", "The remaining notes are on the crystal's structure and ground state.", "r²SCAN+U can choose the wrong magnetic order, or give one to a crystal that really has none."], "caution": "The crystal's structure or ground state is in some doubt; see the notes after the results.", "values": {"filled_shells": {"Mn 3d": {"electrons_per_atom": 5.1, "centre_eV": -2.5, "lower_mark_eV": -5.3, "upper_mark_eV": -0.3}, "Sb 5s": {"electrons_per_atom": 0.8, "centre_eV": -10.23, "lower_mark_eV": -11.5, "upper_mark_eV": -6.3}, "Sb 5p": {"electrons_per_atom": 1.1, "centre_eV": -6.81, "lower_mark_eV": -8.5, "upper_mark_eV": -4.6}, "O 2p": {"electrons_per_atom": 5.1, "centre_eV": -4.67, "lower_mark_eV": -8.1, "upper_mark_eV": -2.5}}, "states_at_the_fermi_level_per_eV_per_atom": 0.12, "mean_states_per_eV_per_atom_in_ranges_from_the_fermi_level": {"−1.5 to 0 eV": 0.15, "−0.3 to 0 eV": 0.36, "0 to 0.3 eV": 0.04, "0 to 1.5 eV": 0.049}, "shares_at_the_fermi_level_percent": {"Mn 3d": 54, "O 2p": 36, "Sb 5s": 3, "Sb 5p": 1, "the rest": 6}, "states_at_the_fermi_level_per_eV_per_atom_of_its_element": {"Mn 3d": 0.58, "Sb 5s": 0.017, "Sb 5p": 0.007, "O 2p": 0.064}}, "structure": {"cell": {"a": 9.112, "b": 6.824, "c": 7.331, "beta": 110.65}, "sites": [["Mn", "4i", 0.3405, 0, 0.343], ["Sb", "2a", 0, 0, 0], ["Sb", "2c", 0, 0, 0.5], ["Sb", "4i", 0.3276, 0, 0.8224], ["O", "4g", 0, 0.3065, 0], ["O", "4i", 0.0927, 0, 0.2861], ["O", "4i", 0.2246, 0, 0.0223], ["O", "4i", 0.4336, 0, 0.6434], ["O", "8j", 0.1632, 0.1872, 0.659]], "relaxed_in": "r²SCAN+U (U = 1.7 eV on Mn)", "starting_structure": "a calculated one from the Materials Project"}, "ground_state": {"method": "r²SCAN+U", "program": "our DFT code", "energy_above_hull_meV_per_atom": 60, "magnetic_order": "antiferromagnetic"}, "notes_on_the_results": {"notes": ["Within 1.5 eV of the Fermi level the density of states, per eV and atom and averaged over about 0.1 eV, is highest (0.44) at −0.15 eV. It stays above half of that from −0.58 to −0.03 eV. Unaveraged, it is under 0.002, as in a gap or a very light band, from about −1.46 to −0.66 eV.", "The remaining notes are on the crystal's structure and ground state.", "The crystal lies 60 meV per atom above another structure of this formula, a measured one (COD 1530956) in space group P321.", "The electrons with a U may settle in several states, and this is the lowest that a search found in this cell.", "The crystal comes out as a metal with its U, which suits insulators: a U favours moments, and an order of charges or orbitals that would open a gap can be missed."]}, "run_times": {"this_property": ["Our DFT code, r²SCAN+U single point with density of states (36 atoms, 140 k-points, 756-point k-mesh for the density of states, spin-polarised): 22 min on 16 vCPUs (Intel Xeon)."]}}